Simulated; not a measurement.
{"formula": "Ba3Mn2ZrO9", "space_group": "P6_3/mmc", "property": "magnetocrystalline anisotropy and orbital moments", "method": {"name": "r²SCAN with spin–orbit coupling, in the projected form, by second variation", "program": "dft", "known_error": "On insulators with first-row d³ or high-spin d⁵ ions in our tests, it missed the measured anisotropy by up to 0.35 meV per magnetic atom. On eight of those in the DFT code, second variation missed by up to 0.13 meV, which was half of that crystal's measured value, and gave the wrong sign for one with a tiny anisotropy. r²SCAN has no unique form for spins that can tilt. On 60 random magnets with small cells, in the DFT code but with older PAW data and coarser k-meshes, the spin–orbit part in its multicollinear form, which we trust less, differed from the projected form's by a median of 21%, and had the other sign for 6. In the projected form, second variation came within 10% of self-consistent runs for 56 of the 58 of those that had both."}, "notes": ["These values belong to the calculated collinear order, which may well not be the real one, and another order would have others.", "The anisotropy is for 0 K, and includes the dipolar energy. We haven't tested the orbital moments against measurements.", "An element's sites are numbered as they come in the structure.", "The remaining notes are on the crystal's structure and ground state.", "In our tests on oxides, the gap in r²SCAN with a U missed measured ones by 0.5 eV on average, and was about as often too wide as too narrow.", "r²SCAN+U can choose the wrong magnetic order, or give one to a crystal that really has none."], "caution": "Some of these results are doubtful; see the notes after them.", "values": {"anisotropy_constant_MJ_per_m3": -0.13, "anisotropy_energy_meV_per_magnetic_atom": -0.08, "easy_plane_at_right_angles_to": "c", "direction_is_clear_of_the_known_error": false, "orbital_moments_μB": {"spins along c": {"Mn": -0.013}, "spins along a": {"Mn": -0.014}}}, "structure": {"cell": {"a": 5.741, "c": 14.043}, "sites": [["Ba", "2b", 0, 0, 0.25], ["Ba", "4f", "1/3", "2/3", 0.0951], ["Mn", "4f", "1/3", "2/3", 0.6591], ["Zr", "2a", 0, 0, 0], ["O", "6h", 0.5219, 0.0438, 0.25], ["O", "12k", 0.1728, 0.3456, 0.5849]], "relaxed_in": "r²SCAN+U (U = 1.7 eV on Mn)", "starting_structure": "a guess, made by putting other elements into another crystal's structure, and relaxing or resizing it with learned potentials"}, "ground_state": {"method": "r²SCAN+U", "program": "dft", "energy_above_hull_meV_per_atom": 1, "magnetic_order": "antiferromagnetic"}, "notes_on_the_results": {"notes": ["In the calculated order, spins are opposed in all of the Mn–Mn pairs at 2.55 Å. The real crystal's pattern can be another.", "Spin–orbit coupling is added to the collinear state by second variation. In r²SCAN the spin moments within atomic spheres are Mn ±2.47, O2 ±0.03 μB. This calculation leaves out the U, so its moments and gap differ from the ground state's. Without spin–orbit coupling, and on a rough k-mesh, the gap is about 2.8 eV.", "The spins come out lying in the plane at right angles to c. Along c they cost 0.080 meV per magnetic atom more, so K = −0.128 MJ/m³. In our tests on insulators semilocal functionals have missed by as much as this K, so which direction is easiest is in some doubt.", "In meV per magnetic atom, the energy along a less that along c is made of −0.036 from spin–orbit coupling in second variation and −0.044 from the dipolar fields between the atoms (without a sample's shape). Half the change in each element's spin–orbit energy is Ba +0.001, Mn −0.036, Zr −0.002, O +0.000. That splits what two elements cause together equally between them, and would add up to the first part if second order were exact.", "Orbital moments are means over a site's atoms, projected on orthogonalised (Löwdin) atomic orbitals, in second variation, and positive where parallel to the atom's spin.", "The dipolar part is summed over the spin density of the run without spin–orbit coupling. It leaves out each atom's field on itself, taking an atom to be all the points that lie nearest to it. With touching spheres as the atoms, it would be −0.047 meV per magnetic atom, in place of −0.044.", "In its projected form, r²SCAN sees the spin density only along the direction that is being tested, so a tilt of the spins away from that direction has no exchange field.", "The finest k-mesh has 256 points, with a smearing of 0.05 eV. The directions are compared by their free energies at that smearing. The PAW data and the cutoff, of 594 eV, are the defaults of the DFT code."]}, "run_times": {"this_property": ["r²SCAN single point (30 atoms, 32 k-points, spin-polarised): 26 s on 8 vCPUs (Intel Xeon).", "NumPy and SciPy, dipolar sum over the spin density: 29 s on 8 vCPUs (Intel Xeon).", "r²SCAN single point with force-theorem magnetic anisotropy, continued from the converged state, 2 runs (30 atoms, 32 k-points, spin-polarised): 83 s and 3.5 min (256-point k-mesh for the non-self-consistent bands) on 8 vCPUs (Intel Xeon).", "Together these used 46 vCPU-minutes."]}}